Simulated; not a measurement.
{"formula": "Mn3TiSb2(PO4)6", "space_group": "P1", "property": "effective masses", "method": {"name": "r²SCAN+U without spin–orbit coupling or phonons, as the bare bands' conductivity masses, averaged over each edge's carriers at 300 K", "program": "The DFT code and BoltzTraP2 26.3.1"}, "notes": ["A carrier's mass is the harmonic mean over directions.", "The distance to the next band is the least at one k-point, among the states within 0.1 eV of the edge.", "A density-of-states mass is that of one band with both spins which would hold as many carriers.", "The moments are held in their order, which a real crystal may have lost at 300 K. Another order, even of nearly the same energy, can halve or double a heavy mass.", "These masses can depend strongly on the U, and with the same U two codes differed by a quarter in one of our tests. Real carriers in such a crystal may hop as small polarons, which are left out.", "Coordinates of k are in the reciprocal axes of the conventional cell.", "The remaining notes are on the crystal's structure and ground state.", "In our tests on oxides, the gap in r²SCAN with a U missed measured ones by 0.5 eV on average, and was about as often too wide as too narrow.", "r²SCAN+U can choose the wrong magnetic order, or give one to a crystal that really has none.", "With a U, an order of the d orbitals can distort a crystal far more than it really does."], "caution": "Some of these results are doubtful; see the notes after them.", "structure": {"cell": {"a": 8.291, "b": 8.374, "c": 8.959, "alpha": 91.2, "beta": 116.15, "gamma": 118.79}, "sites": [["Mn", "1a", 0, 0, 0], ["Mn", "1a", 0.0623, 0.5074, 0.5502], ["Mn", "1a", 0.7514, 0.7972, 0.5399], ["Ti", "1a", 0.6397, 0.303, 0.9305], ["Sb", "1a", 0.289, 0.1243, 0.4151], ["Sb", "1a", 0.415, 0.6776, 0.0681], ["P", "1a", 0.1403, 0.3963, 0.2451], ["P", "1a", 0.1589, 0.2208, 0.7443], ["P", "1a", 0.5436, 0.8964, 0.7548], ["P", "1a", 0.5743, 0.1175, 0.2395], ["P", "1a", 0.8759, 0.6861, 0.2619], ["P", "1a", 0.9381, 0.6341, 0.811], ["O", "1a", 0.0061, 0.8899, 0.2398], ["O", "1a", 0.0212, 0.0479, 0.5858], ["O", "1a", 0.0497, 0.6671, 0.4011], ["O", "1a", 0.0989, 0.3699, 0.7141], ["O", "1a", 0.1466, 0.1763, 0.9058], ["O", "1a", 0.1609, 0.7095, 0.969], ["O", "1a", 0.1626, 0.2203, 0.2086], ["O", "1a", 0.1832, 0.4127, 0.4283], ["O", "1a", 0.3252, 0.5733, 0.2429], ["O", "1a", 0.3373, 0.721, 0.7289], ["O", "1a", 0.3711, 0.0594, 0.2525], ["O", "1a", 0.3945, 0.311, 0.7916], ["O", "1a", 0.5244, 0.0725, 0.7627], ["O", "1a", 0.5269, 0.1557, 0.064], ["O", "1a", 0.59, 0.9397, 0.2392], ["O", "1a", 0.5935, 0.8768, 0.615], ["O", "1a", 0.7191, 0.6852, 0.3085], ["O", "1a", 0.7193, 0.9327, 0.9417], ["O", "1a", 0.7515, 0.5475, 0.084], ["O", "1a", 0.7684, 0.2864, 0.392], ["O", "1a", 0.7712, 0.4409, 0.806], ["O", "1a", 0.8805, 0.7831, 0.8298], ["O", "1a", 0.9181, 0.6222, 0.6343], ["O", "1a", 0.9234, 0.3406, 0.0993]], "relaxed_in": "r²SCAN+U (U = 1.7 eV on Mn and 1.4 eV on Ti)", "starting_structure": "a calculated one from the Materials Project"}, "values": {"electron_mass_mₑ": 4.0, "electron_masses_by_direction_mₑ": {"at 10° from [011]": 2.2, "at 12° from [110]": 4.6, "at 8° from [101]": 10}, "electron_density_of_states_mass_mₑ": 3.5, "effective_density_of_conduction_states_at_300_K_per_cm3": 1.6e+20, "conduction_bottom_at": "near k = (0.25, 0.26, 0.23)", "distance_to_the_next_conduction_band_of_its_spin_eV": 0.85, "distance_to_the_conduction_bottom_of_the_other_spin_eV": 1.93, "hole_mass_mₑ": 3.1, "hole_masses_by_direction_mₑ": {"at 2° from [011]": 1.2, "at 19° from [101]": 11, "at 17° from [110]": 24}, "hole_density_of_states_mass_mₑ": 4.6, "effective_density_of_valence_states_at_300_K_per_cm3": 2.5e+20, "valence_top_at": "near k = (0.25, 0.26, 0.23)", "distance_to_the_next_valence_band_of_its_spin_eV": 0.48, "distance_to_the_valence_top_of_the_other_spin_eV": 0.05}, "ground_state": {"method": "r²SCAN+U", "program": "dft", "energy_above_hull_meV_per_atom": 68, "magnetic_order": "ferrimagnetic"}, "notes_on_the_results": {"notes": ["HSE06 puts the valence top at zone-boundary point k = (0, 0.5, 0), so the holes' masses may differ from these.", "The gap of these bands, 0.80 eV, is well under HSE06's, 2.09, but HSE06 can overstate the gaps of such compounds, so either may be the nearer.", "The remaining notes are on the crystal's structure and ground state.", "The crystal's relaxation began in space group R3 with 36 atoms in the primitive cell, and didn't keep that symmetry."], "on_the_method": {"known_error": "We have no test on magnets or on bands as narrow as its electrons' and holes', whose masses depend strongly on the functional and the U, and whose real carriers often hop as small polarons."}}, "run_times": {"this_property": ["r²SCAN+U single point with band energies, 6 runs (36 atoms, 80 k-points, spin-polarised): from 87 s (bands at 2 k-points) to 11 min (bands at 320 k-points) on 16 vCPUs (Intel Xeon), summing to 41 min.", "BoltzTraP2, band interpolation and Boltzmann transport (36 atoms, 3 bands, 575 irreducible k-points): 7 s on 4 vCPUs (Intel Xeon).", "Together these used 11 vCPU-hours."]}}